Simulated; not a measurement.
{"formula": "HgIn2TeS3", "space_group": "P1", "property": "Bader charges", "method": {"name": "r²SCAN+rVV10, with Bader's analysis of the density", "program": "our DFT code", "known_error": "In our tests on over 100 crystals, our DFT code's and VASP's mean charges of an element differed by 0.01 e in the median, and by about 0.3 e at most, in perchlorates, where our DFT code's match a calculation with all the electrons."}, "notes": ["A Bader charge is not an oxidation state: in a salt it's usually smaller, and in an alloy it also counts how the atoms share the space.", "Our own script averages the atoms' charges, and gives any maximum of the density on a bond between two like atoms of a non-metal or metalloid to those atoms.", "The values leave out spin–orbit coupling.", "The remaining notes are on the crystal's structure and ground state.", "Without spin–orbit coupling, a narrow gap in r²SCAN+rVV10 of a compound of Sb, Te, Hg or Tl can be too wide as well as too narrow."], "values": {"mean_charges_e": {"Hg": 0.44, "In": 1.19, "Te": -0.32, "S": -0.84}, "mean_basin_volumes_Å3": {"Hg": 26.2, "In": 20.3, "Te": 38.1, "S": 30.4}}, "structure": {"cell": {"a": 5.813, "b": 5.887, "c": 6.91, "alpha": 112.84, "beta": 112.84, "gamma": 91.95}, "sites": [["Hg", "1a", 0, 0, 0], ["In", "1a", 0.4971, 0.4918, 0.996], ["In", "1a", 0.754, 0.2675, 0.5102], ["Te", "1a", 0.3538, 0.8519, 0.3048], ["S", "1a", 0.1239, 0.1266, 0.7328], ["S", "1a", 0.6029, 0.6217, 0.7345], ["S", "1a", 0.8724, 0.3886, 0.2506]], "relaxed_in": "r²SCAN+rVV10", "starting_structure": "a calculated one from the Open Quantum Materials Database"}, "ground_state": {"method": "r²SCAN+rVV10", "program": "our DFT code", "energy_above_hull_meV_per_atom": 67, "magnetic_order": "none"}, "run_times": {"this_property": ["Our DFT code, r²SCAN+rVV10 single point with Bader charges (7 atoms, 240 k-points): 17 s on 16 vCPUs (Intel Xeon)."]}}